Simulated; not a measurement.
{"formula": "NaB15", "space_group": "Imma", "property": "relaxed structure and ground state", "method": {"name": "AM05", "program": "VASP 6.6.1", "in_general": "The crystal is relaxed with density functional theory in VASP, a plane-wave PAW code, using AM05, a GGA functional, with spin. DFT starts from a learned potential's guess (PET-MAD or PET-OMat) where that lies near the starting structure, and from the starting structure too where the guess goes far. A few collinear magnetic orders are tried wherever a moment survives, and the relaxation keeps the starting symmetry unless such an order lowers it. All this is at 0 K, for perfectly ordered crystals, without zero-point energy, spin–orbit coupling, a Hubbard U or long-range dispersion forces. VASP gives the energies, forces and stresses, and our own optimiser moves the atoms and the cell, with the stress corrected for the finite cutoff."}, "values": {"volume_Å3_per_atom": 7.79, "density_g_per_cm3": 2.47, "formation_energy_eV_per_atom": -0.029, "band_gap_eV": 0.0, "magnetic_order": "none"}, "structure": {"cell": {"a": 5.817, "b": 10.268, "c": 8.352}, "sites": [["Na", "4e", 0, 0.25, 0.1599], ["B", "4e", 0, 0.25, 0.7489], ["B", "8h", 0, 0.0994, 0.655], ["B", "8h", 0, 0.1459, 0.8908], ["B", "8h", 0, 0.1649, 0.4556], ["B", "16j", 0.1608, 0.0492, 0.3349], ["B", "16j", 0.2482, 0.0807, 0.5378]], "relaxed_in": "AM05", "starting_structure": "a calculated one from the Materials Project", "before_relaxation": {"space_group": "Imma", "cell": {"a": 5.837, "b": 10.263, "c": 8.427}, "sites": [["Na", "4e", 0, 0.25, 0.1617], ["B", "4e", 0, 0.25, 0.7557], ["B", "8h", 0, 0.1026, 0.6514], ["B", "8h", 0, 0.1452, 0.8965], ["B", "8h", 0, 0.1648, 0.4522], ["B", "16j", 0.1605, 0.0471, 0.3343], ["B", "16j", 0.2473, 0.0815, 0.5357]]}}, "notes_on_the_results": {"notes": ["Relaxed NaB₁₅: space group Imma, 32 atoms in the primitive cell, 7.79 Å³ per atom, 2.47 g/cm³", "Neighbours: Na has 16 B at 2.49 to 2.85 Å [4 more B at 3.19 Å]. B1 has 4 B (2 at 1.60 and 2 at 1.73 Å). B2 has 7 B (6 at 1.73 to 1.80 and 1 at 2.03 Å). B3 has 4 B (1 at 1.60, 2 at 1.72 and 1 at 2.03 Å) and 1 Na at 2.49 Å. B4 has 6 B (1 at 1.75, 1 at 1.80 and 4 at 1.82 Å) and 1 Na at 2.62 Å. B5 has 6 B at 1.76 to 1.87 Å and 2 Na at 2.70 and 2.85 Å. B6 has 6 B at 1.72 to 1.82 Å and 1 Na at 2.81 Å. The shortest Na–Na distance is 3.28 Å.", "Formation energy: −0.029 eV per atom, from bcc Na (space group Im-3m) and α-rhombohedral B (space group R-3m).", "Magnetism: no moments survive from a start with parallel spins.", "Band gap (AM05): none, as the valence and conduction bands overlap, by at least 0.09 eV. The density of states at the Fermi level, averaged over about 0.1 eV, is under 0.02 per eV per atom."]}, "run_times": {"this_calculation": ["The learned potential PET-MAD, first guess at the structure, which DFT may not use (32 atoms): 14 s on 4 vCPUs (Intel Xeon).", "VASP, AM05 single point, 3 runs (32 atoms): from 34 s (24 k-points, spin-polarised, light settings) to 55 s (192 k-points) on 32 vCPUs, summing to 2.1 min.", "The learned potential PET-OMat, finite-difference Hessian to precondition DFT's relaxation (32 atoms): 13 s on 4 vCPUs (AMD EPYC).", "VASP, AM05 relaxation (32 atoms, 45 k-points, 4 steps): 88 s on 32 vCPUs (AMD EPYC).", "VASP, AM05 single point with band energies (32 atoms, 192 k-points, bands at 422 k-points): 5.5 min on 32 vCPUs (Intel Xeon).", "Together these used 4.9 vCPU-hours."]}}